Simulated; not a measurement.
{"formula": "BaPtSi4", "space_group": "C2/m", "property": "electric field gradients and quadrupole couplings", "method": {"name": "r²SCAN", "program": "dft", "known_error": "These runs use's own PAW data, which differ from the ground state's."}, "notes": ["The gradients are for atoms at rest. Vzz is the tensor's principal value of largest size. A coupling is the size of eQVzz/h, for the isotope's tabulated quadrupole moment Q (Stone, IAEA, INDC(NDS)-0833, 2021). A site's number counts its element's sites in the structure's order.", "Spin–orbit coupling is left out, which can move the gradients at and beside Pt. In our tests it moved some heavy elements' by next to nothing, and Bi's in Bi₂Se₃ by over half.", "We haven't compared a gradient at Pt with measurement, so the known error doesn't cover it."], "caution": "Some of these results are doubtful; see the notes after them.", "values": {"sites": {"Ba": {"Vzz_1e21_V_per_m2": 6.83, "asymmetry": 0.62, "isotope": "137Ba", "quadrupole_coupling_size_MHz": 39.0, "highest_NQR_line_MHz": 20.7}, "Pt": {"Vzz_1e21_V_per_m2": 6.99, "asymmetry": 0.44, "Vzz_axis": "at 65° to its shortest bond (to Si)"}, "Si1": {"Vzz_1e21_V_per_m2": -3.75, "asymmetry": 0.26}, "Si2": {"Vzz_1e21_V_per_m2": 2.91, "asymmetry": 0.04}, "Si3": {"Vzz_1e21_V_per_m2": -2.87, "asymmetry": 0.73}}}, "structure": {"cell": {"a": 10.644, "b": 6.06, "c": 8.643, "beta": 119.47}, "sites": [["Ba", "4i", 0.1802, 0, 0.7771], ["Pt", "4i", 0.4704, 0, 0.201], ["Si", "4g", 0, 0.2419, 0], ["Si", "4i", 0.2195, 0, 0.1883], ["Si", "8j", 0.1379, 0.2065, 0.3714]], "relaxed_in": "r²SCAN", "starting_structure": "a calculated one from the Alexandria database"}, "ground_state": {"method": "r²SCAN", "program": "dft", "energy_above_hull_meV_per_atom": 110, "magnetic_order": "none"}, "notes_on_the_results": {"notes": ["By Löwdin's projections in the DFT code, Pt's d orbitals hold 8.96 electrons, and dxy + dx²−y² − (dxz + dyz)/2 − dz² is −0.01, with z along the axis of Vzz. These counts move charge from anions to cations, so they compare only between sites with like neighbours, and to about 0.03 electron. A positive imbalance makes Vzz more positive, but uneven p orbitals, which aren't counted, often outweigh it.", "The gradient at Pt is what is left of large parts that cancel.", "At Ba, Si1, Si2 and Si3, a coarser mesh of k-points may change the gradient by up to a quarter, or by 0.04 × 10²¹ V/m² where it is small."]}, "run_times": {"this_property": ["r²SCAN single point with electric field gradients (12 atoms, 847 k-points): 2.3 min on 4 vCPUs (Intel Xeon).", "r²SCAN single point with electric field gradients on a coarser k-mesh as a check (12 atoms, 384 k-points): 53 s on 4 vCPUs (Intel Xeon).", "r²SCAN single point (12 atoms, 384 k-points): 18 s on 16 vCPUs (Intel Xeon).", "Together these used 17 vCPU-minutes."]}}